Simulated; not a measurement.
{"series": "AlN with 8 X on cation sites and 8 Si on cation sites, in a cell of 48 formula units, as a film at -1% strain", "what_changes": "the element X", "about": "These values are gathered from the members' own records, and the series may have further members that aren't given here. A pair of members is compared in the methods that have both. The methods disagree on it if two put it in opposite orders, each by more than any stated margin, and it's otherwise too close to tell if one is within that margin. Signs are counted likewise. A percentage is null where the mean size is within the margin. Agreement between methods doesn't show that they're right.", "quantities": [{"quantity": "the wurtzite phase's gap, in eV", "methods_and_checks": ["DFT, from structures that the learned potential PET-MAD proposed. Each semilocal functional has its own relaxations, and any other method is a single point on those of r²SCAN+rVV10. A film is a bulk cell, strained from its own composition's stress-free wurtzite phase. The gap counts a defect's level. The nearest checks against measurements follow. The HSE06 gap, against AlScN, AlBN, AlYN and ZnMgO films: 12% off on 13 values (mark 10%); the changes are 39% off; 7 of 8 go the right way. This missed our marks."], "members": [{"member": "Mg", "r²SCAN+rVV10": 3.56, "r²SCAN": 3.56, "PBEsol": 2.88, "LDA": 3.12, "HSE06": 4.37}, {"member": "Ca", "r²SCAN+rVV10": 2.99, "r²SCAN": 3.0, "PBEsol": 2.43, "LDA": 2.64, "HSE06": 3.75}, {"member": "Zn", "r²SCAN+rVV10": 3.12, "r²SCAN": 3.13, "PBEsol": 2.53, "LDA": 2.78, "HSE06": 4.0}], "agreement": {"margin": 0.03, "all methods": {"on_each_member's_sign": {"agree": 3, "disagree": 0}, "on_each_pair's_order": {"agree": 3, "disagree": 0}}, "r²SCAN against r²SCAN+rVV10": {"on_each_member's_sign": {"agree": 3, "disagree": 0}, "on_each_pair's_order": {"agree": 3, "disagree": 0}, "mean_difference": 0.00667, "mean_absolute_difference_as_percent_of_the_mean_size": 0.2, "mean_absolute_difference_in_changes_between_members_as_percent_of_their_mean_size": 1.8}, "PBEsol against r²SCAN+rVV10": {"on_each_member's_sign": {"agree": 3, "disagree": 0}, "on_each_pair's_order": {"agree": 3, "disagree": 0}, "mean_difference": -0.61, "mean_absolute_difference_as_percent_of_the_mean_size": 18.9, "mean_absolute_difference_in_changes_between_members_as_percent_of_their_mean_size": 21.1}, "LDA against r²SCAN+rVV10": {"on_each_member's_sign": {"agree": 3, "disagree": 0}, "on_each_pair's_order": {"agree": 3, "disagree": 0}, "mean_difference": -0.377, "mean_absolute_difference_as_percent_of_the_mean_size": 11.7, "mean_absolute_difference_in_changes_between_members_as_percent_of_their_mean_size": 17.5}, "HSE06 against r²SCAN+rVV10": {"on_each_member's_sign": {"agree": 3, "disagree": 0}, "on_each_pair's_order": {"agree": 3, "disagree": 0}, "mean_difference": 0.817, "mean_absolute_difference_as_percent_of_the_mean_size": 25.3, "mean_absolute_difference_in_changes_between_members_as_percent_of_their_mean_size": 21.1}}}, {"quantity": "the barrier to uniform reversal by the layered hexagonal structure, in meV per formula unit", "methods_and_checks": ["DFT, from structures that the learned potential PET-MAD proposed. Each semilocal functional has its own relaxations, and any other method is a single point on those of r²SCAN+rVV10. A film is a bulk cell, strained from its own composition's stress-free wurtzite phase. A barrier is its top over the starting state, so it leaves out the larger climb from any lower structure on the way. Barriers have no measured values. The nearest checks against measurements follow, for r²SCAN+rVV10. The steepest slope of a uniform reversal's energy against its polarisation, in stress-free cells, against alloy films' coercive fields: 4.0 times as large on 9 values (mark 50%). This missed our marks. In clamped AlScN it's 6 times. Films switch by nuclei and moving walls. That slope's relative changes, against those of coercive fields: the changes are 39% off; 12 of 14 go the right way. This met our marks."], "members": [{"member": "Mg", "r²SCAN+rVV10": 504.7, "r²SCAN": 507.4, "PBEsol": 466.6, "LDA": 475.9, "HSE06": 502.9}, {"member": "Ca", "r²SCAN+rVV10": 536.9, "r²SCAN": 532.7, "PBEsol": 497.3, "LDA": 509.5, "HSE06": 535.0}, {"member": "Zn", "r²SCAN+rVV10": 573.3, "r²SCAN": 571.0, "PBEsol": 536.1, "LDA": 553.8, "HSE06": 573.3}], "agreement": {"margin": 2.0, "all methods": {"on_each_member's_sign": {"agree": 3, "disagree": 0}, "on_each_pair's_order": {"agree": 3, "disagree": 0}}, "r²SCAN against r²SCAN+rVV10": {"on_each_member's_sign": {"agree": 3, "disagree": 0}, "on_each_pair's_order": {"agree": 3, "disagree": 0}, "mean_difference": -1.27, "mean_absolute_difference_as_percent_of_the_mean_size": 0.6, "mean_absolute_difference_in_changes_between_members_as_percent_of_their_mean_size": 10.1}, "PBEsol against r²SCAN+rVV10": {"on_each_member's_sign": {"agree": 3, "disagree": 0}, "on_each_pair's_order": {"agree": 3, "disagree": 0}, "mean_difference": -38.3, "mean_absolute_difference_as_percent_of_the_mean_size": 7.1, "mean_absolute_difference_in_changes_between_members_as_percent_of_their_mean_size": 3.5}, "LDA against r²SCAN+rVV10": {"on_each_member's_sign": {"agree": 3, "disagree": 0}, "on_each_pair's_order": {"agree": 3, "disagree": 0}, "mean_difference": -25.2, "mean_absolute_difference_as_percent_of_the_mean_size": 4.7, "mean_absolute_difference_in_changes_between_members_as_percent_of_their_mean_size": 13.6}, "HSE06 against r²SCAN+rVV10": {"on_each_member's_sign": {"agree": 3, "disagree": 0}, "on_each_pair's_order": {"agree": 3, "disagree": 0}, "mean_difference": -1.23, "mean_absolute_difference_as_percent_of_the_mean_size": 0.2, "mean_absolute_difference_in_changes_between_members_as_percent_of_their_mean_size": 2.8}}}, {"quantity": "the barrier on the lowest free path found, in meV per formula unit", "methods_and_checks": ["DFT, from structures that the learned potential PET-MAD proposed. Each semilocal functional has its own relaxations, and any other method is a single point on those of r²SCAN+rVV10. A film is a bulk cell, strained from its own composition's stress-free wurtzite phase. A barrier is its top over the starting state, so it leaves out the larger climb from any lower structure on the way. On a free path the rows of atoms needn't reverse in step, so its barrier depends on the cell's size. The main method is r²SCAN+rVV10. The other methods have only the saddle that is highest in the main one. Barriers have no measured values. The nearest checks against measurements follow, for r²SCAN+rVV10. The steepest slope of a uniform reversal's energy against its polarisation, in stress-free cells, against alloy films' coercive fields: 4.0 times as large on 9 values (mark 50%). This missed our marks. In clamped AlScN it's 6 times. Films switch by nuclei and moving walls. That slope's relative changes, against those of coercive fields: the changes are 39% off; 12 of 14 go the right way. This met our marks."], "members": [{"member": "Mg", "r²SCAN+rVV10": 88.7, "r²SCAN": 85.1, "PBEsol": 86.7, "LDA": 89.8, "HSE06": 86.1}, {"member": "Ca", "r²SCAN+rVV10": 70.9, "r²SCAN": 68.6, "PBEsol": 68.2, "LDA": 70.0, "HSE06": 68.5}, {"member": "Zn", "r²SCAN+rVV10": 94.9, "r²SCAN": 90.7, "PBEsol": 92.1, "LDA": 96.3, "HSE06": 91.7}], "agreement": {"margin": 2.0, "all methods": {"on_each_member's_sign": {"agree": 3, "disagree": 0}, "on_each_pair's_order": {"agree": 3, "disagree": 0}}, "r²SCAN against r²SCAN+rVV10": {"on_each_member's_sign": {"agree": 3, "disagree": 0}, "on_each_pair's_order": {"agree": 3, "disagree": 0}, "mean_difference": -3.37, "mean_absolute_difference_as_percent_of_the_mean_size": 4.0, "mean_absolute_difference_in_changes_between_members_as_percent_of_their_mean_size": 7.9}, "PBEsol against r²SCAN+rVV10": {"on_each_member's_sign": {"agree": 3, "disagree": 0}, "on_each_pair's_order": {"agree": 3, "disagree": 0}, "mean_difference": -2.5, "mean_absolute_difference_as_percent_of_the_mean_size": 2.9, "mean_absolute_difference_in_changes_between_members_as_percent_of_their_mean_size": 3.3}, "LDA against r²SCAN+rVV10": {"on_each_member's_sign": {"agree": 3, "disagree": 0}, "on_each_pair's_order": {"agree": 3, "disagree": 0}, "mean_difference": 0.533, "mean_absolute_difference_as_percent_of_the_mean_size": 1.3, "mean_absolute_difference_in_changes_between_members_as_percent_of_their_mean_size": 9.6}, "HSE06 against r²SCAN+rVV10": {"on_each_member's_sign": {"agree": 3, "disagree": 0}, "on_each_pair's_order": {"agree": 3, "disagree": 0}, "mean_difference": -2.73, "mean_absolute_difference_as_percent_of_the_mean_size": 3.2, "mean_absolute_difference_in_changes_between_members_as_percent_of_their_mean_size": 3.3}}}, {"quantity": "the polarisation that reverses by the layered hexagonal structure, in μC/cm²", "methods_and_checks": ["DFT, from structures that the learned potential PET-MAD proposed. Each semilocal functional has its own relaxations, and any other method is a single point on those of r²SCAN+rVV10. A film is a bulk cell, strained from its own composition's stress-free wurtzite phase. The nearest checks against measurements follow, for r²SCAN+rVV10. The polarisation, against the remanent one of AlScN, AlBN, AlYN, AlGdN, GaScN and ZnMgO films: 7% off on 15 values (mark 10%); the changes are 37% off; 6 of 6 go the right way. This met our marks."], "members": [{"member": "Mg", "r²SCAN+rVV10": 139.2, "r²SCAN": 138.9, "PBEsol": 138.3, "LDA": 140.6}, {"member": "Ca", "r²SCAN+rVV10": 132.1, "r²SCAN": 131.5, "PBEsol": 131.3, "LDA": 133.5}, {"member": "Zn", "r²SCAN+rVV10": 142.7, "r²SCAN": 142.2, "PBEsol": 142.0, "LDA": 144.6}], "agreement": {"margin": 0.3, "all methods": {"on_each_member's_sign": {"agree": 3, "disagree": 0}, "on_each_pair's_order": {"agree": 3, "disagree": 0}}, "r²SCAN against r²SCAN+rVV10": {"on_each_member's_sign": {"agree": 3, "disagree": 0}, "on_each_pair's_order": {"agree": 3, "disagree": 0}, "mean_difference": -0.467, "mean_absolute_difference_as_percent_of_the_mean_size": 0.3, "mean_absolute_difference_in_changes_between_members_as_percent_of_their_mean_size": 2.8}, "PBEsol against r²SCAN+rVV10": {"on_each_member's_sign": {"agree": 3, "disagree": 0}, "on_each_pair's_order": {"agree": 3, "disagree": 0}, "mean_difference": -0.8, "mean_absolute_difference_as_percent_of_the_mean_size": 0.6, "mean_absolute_difference_in_changes_between_members_as_percent_of_their_mean_size": 1.9}, "LDA against r²SCAN+rVV10": {"on_each_member's_sign": {"agree": 3, "disagree": 0}, "on_each_pair's_order": {"agree": 3, "disagree": 0}, "mean_difference": 1.57, "mean_absolute_difference_as_percent_of_the_mean_size": 1.1, "mean_absolute_difference_in_changes_between_members_as_percent_of_their_mean_size": 4.7}}}]}